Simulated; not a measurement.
{"material": "amorphous Ta₀.₆Ge₀.₄O₂.₃ on Ge₇Sn", "family": "amorphous insulators on silicon, germanium and other cubic channels", "design": {"channel": "Ge7Sn", "host": "Ta", "guest": "Ge", "share": 0.4, "nitrogen": 0}, "what": "one periodic stack of amorphous Ta₀.₆Ge₀.₄O₂.₃ and Ge₇Sn(001), with two interfaces", "formula": "Sn12Ta24Ge92O108", "method": "A stack is periodic, with two abrupt interfaces on Ge₇Sn(001), and has no native oxide, interlayer, hydrogen or fixed charge. The insulator has just enough extra anions to take the electrons of the faces' cut bonds. The channel is an unstrained, ordered cell of eight atoms, and not a random alloy. The insulator was melted and quenched between the faces by the learned potential PET-MAD, with every mass set to 25 u, under restraints that keep the channel whole, its back bonds free of anions, the anions apart and the film unpolarised. Then r²SCAN relaxed it for up to about eight steps at one k-point, with the channel's inner planes held, and lined up the two sides by the potentials at their atoms. The insulator's edges are medians over 6 cells of the glass alone, which PET-MAD quenched and r²SCAN relaxed. They are from PBE0 with 1/ε∞ of exact exchange, in one snapshot of PET-MAD's zero-point and 300 K vibrations. The channel's edges are HSE06's at r²SCAN's lattice, with the valence edge raised as spin–orbit coupling raises r²SCAN's. The code is our DFT code, but for the channel's lattice and spin–orbit shift and the glass's ε∞, which are VASP's.", "check_against_measurements": {"summary": "This method failed its check, against internal photoemission from one group on 12 channels and photoemission from seven groups on silicon. Between channels, a change in the insulator's conduction edge over the channel's valence edge was 0.68 eV off (root mean square), where 0.5 was allowed and predicting no change gives 0.70. A change of insulator was 0.69 eV off for electrons, against 0.64, and 0.87 for holes, against 0.92. Without silica, both were about twice as far off as predicting no change. Against internal photoemission, the conduction edges of insulators other than silica lay 0.5 eV too low on silicon, on average, and 0.5 eV too high on germanium. Barriers for holes were 0.7 eV too high on average, and Al₂O₃'s and HfO₂'s on silicon 0.9 to 2.3 eV too high. Nine of the alloy channels weren't compared, SiGe among them. The channel's gap, which the barrier for electrons subtracts, is unchecked, as are the density, the permittivity and the bonds.", "properties": {}}, "caveats": ["The potential feels no long-range field, and it sets where the ions near the interface end up, and so the interface's dipole. Melting eight pairs again in r²SCAN moved their mean barriers by up to 0.7 eV, and the standard errors leave that out.", "A stack has a gap if r²SCAN gives it over 0.3 eV at its one k-point. The others are averaged in, and the mean is unsound if they are the majority.", "By our own rule, a cell is partly crystallised if its cations' strongest Bragg peak is over half a perfect crystal's. Glassy ones have 0.15 to 0.4 of it, and some lie between.", "The hybrid's gaps of these glasses can miss those of real films by about 2 eV either way. Silica's is 9.9 eV against a measured 8.9 (Afanas'ev and Stesmans, 2000)."], "caution": "Some of these results are doubtful; see the notes after them.", "this_stack": {"electron_barrier_ev": 2.23, "hole_barrier_ev": 4.009, "r2scan_gap_at_one_k_point_ev": 0.483}, "mean_of_all_stacks": {"electron_barrier_ev": 2.188, "hole_barrier_ev": 4.051, "percent_with_a_gap": 90.0}, "partly_crystallised": false, "strongest_bragg_peak_of_the_cations": 0.214, "mean_atom_of_the_channel_faces": {"bonds_to_insulator_anions": 2.125, "bonds_to_insulator_cations": 0.0, "bonds_along_the_face": 0.0, "share_with_under_four_bonds": 0.0}, "largest_force_left_ev_angstrom": 0.886, "quench_ps": 14.1, "structure_from_learned_potential": {"lattice_angstrom": [[11.592, 0.0, 0.0], [0.0, 11.592, 0.0], [0.0, 0.0, 34.961]], "sites_fractional": [["Ge", 0.986, 0.9736, 0.4121], ["Ge", 0.2805, 0.3128, 0.4331], ["Ge", 0.0399, 0.5046, 0.4108], ["Ge", 0.2104, 0.7276, 0.4265], ["Ge", 0.5328, 0.0212, 0.4183], ["Ge", 0.7237, 0.2368, 0.4193], ["Ge", 0.5078, 0.4954, 0.4169], ["Ge", 0.7731, 0.7909, 0.4081], ["Ge", 0.1538, 0.3779, 0.372], ["Sn", 0.3605, 0.1336, 0.385], ["Ge", 0.1262, 0.8635, 0.373], ["Sn", 0.3789, 0.6448, 0.3784], ["Ge", 0.6251, 0.3731, 0.3739], ["Sn", 0.8823, 0.1394, 0.3763], ["Ge", 0.633, 0.8955, 0.3697], ["Sn", 0.8802, 0.6217, 0.3749], ["Ge", 0.015, 0.2613, 0.3327], ["Ge", 0.2486, 0.9977, 0.335], ["Ge", 0.0032, 0.7499, 0.3303], ["Ge", 0.263, 0.509, 0.3311], ["Ge", 0.4957, 0.2492, 0.3346], ["Ge", 0.7583, 0.0117, 0.3301], ["Ge", 0.5103, 0.7616, 0.3323], ["Ge", 0.7474, 0.4943, 0.3324], ["Ge", 0.125, 0.125, 0.2915], ["Ge", 0.375, 0.375, 0.2915], ["Ge", 0.125, 0.625, 0.2915], ["Ge", 0.375, 0.875, 0.2915], ["Ge", 0.625, 0.125, 0.2915], ["Ge", 0.875, 0.375, 0.2915], ["Ge", 0.625, 0.625, 0.2915], ["Ge", 0.875, 0.875, 0.2915], ["Ge", 0.0041, 0.9959, 0.2514], ["Ge", 0.2459, 0.2541, 0.2514], ["Ge", 0.0041, 0.4959, 0.2514], ["Ge", 0.2459, 0.7541, 0.2514], ["Ge", 0.5041, 0.9959, 0.2514], ["Ge", 0.7459, 0.2541, 0.2514], ["Ge", 0.5041, 0.4959, 0.2514], ["Ge", 0.7459, 0.7541, 0.2514], ["Ge", 0.125, 0.375, 0.2086], ["Sn", 0.375, 0.125, 0.2086], ["Ge", 0.125, 0.875, 0.2086], ["Sn", 0.375, 0.625, 0.2086], ["Ge", 0.625, 0.375, 0.2086], ["Sn", 0.875, 0.125, 0.2086], ["Ge", 0.625, 0.875, 0.2086], ["Sn", 0.875, 0.625, 0.2086], ["Ge", 0.0041, 0.2541, 0.1658], ["Ge", 0.2459, 0.9959, 0.1658], ["Ge", 0.0041, 0.7541, 0.1658], ["Ge", 0.2459, 0.4959, 0.1658], ["Ge", 0.5041, 0.2541, 0.1658], ["Ge", 0.7459, 0.9959, 0.1658], ["Ge", 0.5041, 0.7541, 0.1658], ["Ge", 0.7459, 0.4959, 0.1658], ["Ge", 0.125, 0.125, 0.1257], ["Ge", 0.375, 0.375, 0.1257], ["Ge", 0.125, 0.625, 0.1257], ["Ge", 0.375, 0.875, 0.1257], ["Ge", 0.625, 0.125, 0.1257], ["Ge", 0.875, 0.375, 0.1257], ["Ge", 0.625, 0.625, 0.1257], ["Ge", 0.875, 0.875, 0.1257], ["Ge", 0.9976, 0.0005, 0.0828], ["Ge", 0.2447, 0.2562, 0.0859], ["Ge", 0.0006, 0.4953, 0.0862], ["Ge", 0.2444, 0.7632, 0.0841], ["Ge", 0.502, 0.9975, 0.0855], ["Ge", 0.7476, 0.2565, 0.0827], ["Ge", 0.5036, 0.4944, 0.0852], ["Ge", 0.7331, 0.7695, 0.0864], ["Ge", 0.1192, 0.371, 0.0446], ["Sn", 0.375, 0.1318, 0.0425], ["Ge", 0.1241, 0.8838, 0.0397], ["Sn", 0.3813, 0.6323, 0.0436], ["Ge", 0.6248, 0.3825, 0.0399], ["Sn", 0.8667, 0.1239, 0.0359], ["Ge", 0.592, 0.8606, 0.0406], ["Sn", 0.8705, 0.6381, 0.0492], ["Ge", 0.0234, 0.2437, 0.9962], ["Ge", 0.2211, 0.0343, 0.9981], ["Ge", 0.0219, 0.7294, 0.0041], ["Ge", 0.2213, 0.5153, 0.0067], ["Ge", 0.5204, 0.2401, 0.9972], ["Ge", 0.6985, 0.0112, 0.0], ["Ge", 0.4889, 0.656, 0.9794], ["Ge", 0.7241, 0.5428, 0.0039], ["O", 0.1091, 0.7979, 0.4602], ["Ta", 0.018, 0.2959, 0.5593], ["Ge", 0.8014, 0.2181, 0.6909], ["O", 0.3744, 0.0524, 0.6912], ["Ge", 0.5681, 0.1668, 0.723], ["O", 0.9386, 0.8935, 0.6052], ["O", 0.7274, 0.3051, 0.8366], ["O", 0.3651, 0.8405, 0.659], ["O", 0.2903, 0.9758, 0.9563], ["O", 0.1703, 0.8367, 0.7922], ["O", 0.3846, 0.7448, 0.9569], ["O", 0.1907, 0.5827, 0.7625], ["O", 0.7317, 0.4727, 0.8889], ["O", 0.9598, 0.6121, 0.7627], ["Ta", 0.3827, 0.8819, 0.9257], ["O", 0.2802, 0.6547, 0.5846], ["O", 0.5428, 0.6002, 0.7875], ["O", 0.382, 0.4407, 0.8164], ["Ta", 0.9839, 0.0235, 0.571], ["O", 0.7702, 0.2997, 0.4633], ["O", 0.8329, 0.0804, 0.578], ["O", 0.278, 0.6266, 0.6742], ["Ta", 0.6888, 0.0624, 0.6065], ["O", 0.307, 0.0323, 0.7948], ["O", 0.4199, 0.4908, 0.6233], ["O", 0.193, 0.7887, 0.7201], ["O", 0.9164, 0.2085, 0.7988], ["O", 0.0347, 0.1752, 0.6074], ["Ge", 0.8794, 0.3205, 0.83], ["O", 0.0387, 0.6866, 0.5629], ["Ge", 0.874, 0.4017, 0.4757], ["O", 0.5768, 0.0168, 0.7206], ["O", 0.9068, 0.579, 0.9033], ["O", 0.5466, 0.8751, 0.9399], ["O", 0.7852, 0.7248, 0.585], ["O", 0.5112, 0.4037, 0.8834], ["O", 0.61, 0.1257, 0.9808], ["Ta", 0.3882, 0.8625, 0.4923], ["Ta", 0.1213, 0.9247, 0.4916], ["Ta", 0.9317, 0.4493, 0.6459], ["O", 0.1824, 0.1806, 0.6794], ["O", 0.5735, 0.7956, 0.6999], ["Ta", 0.1601, 0.0928, 0.6319], ["O", 0.086, 0.7393, 0.6376], ["Ta", 0.2744, 0.3321, 0.8404], ["Ta", 0.7363, 0.6289, 0.876], ["O", 0.3227, 0.3702, 0.6881], ["Ta", 0.3819, 0.5116, 0.6744], ["O", 0.2749, 0.9876, 0.4916], ["O", 0.8734, 0.884, 0.4316], ["O", 0.9991, 0.9243, 0.5273], ["O", 0.1291, 0.6851, 0.8423], ["O", 0.5744, 0.5246, 0.4623], ["Ge", 0.8455, 0.6902, 0.7816], ["O", 0.2794, 0.3486, 0.8925], ["Ta", 0.209, 0.7986, 0.6678], ["Ta", 0.0475, 0.8301, 0.8309], ["O", 0.932, 0.3368, 0.8767], ["O", 0.9915, 0.4, 0.4447], ["O", 0.4161, 0.3812, 0.4312], ["O", 0.6798, 0.6818, 0.518], ["O", 0.348, 0.689, 0.8163], ["O", 0.389, 0.4729, 0.5432], ["Ta", 0.4515, 0.5778, 0.8319], ["Ta", 0.0596, 0.4843, 0.7805], ["O", 0.9792, 0.8058, 0.8804], ["O", 0.7653, 0.9567, 0.9572], ["Ta", 0.6396, 0.7617, 0.5626], ["Ge", 0.5602, 0.0314, 0.8653], ["O", 0.4927, 0.5392, 0.947], ["O", 0.2863, 0.8094, 0.8888], ["O", 0.7958, 0.6488, 0.8275], ["O", 0.8288, 0.3609, 0.6764], ["Ta", 0.2591, 0.727, 0.7674], ["O", 0.1045, 0.6048, 0.9933], ["O", 0.7038, 0.2275, 0.7294], ["O", 0.603, 0.1688, 0.5875], ["O", 0.1651, 0.3601, 0.5557], ["O", 0.1509, 0.5877, 0.4331], ["O", 0.7511, 0.2934, 0.9251], ["O", 0.3352, 0.7466, 0.459], ["O", 0.572, 0.978, 0.6404], ["Ta", 0.3932, 0.4247, 0.9272], ["Ta", 0.4924, 0.9313, 0.6814], ["O", 0.4674, 0.2011, 0.759], ["O", 0.1545, 0.9531, 0.6604], ["O", 0.8206, 0.5431, 0.4727], ["O", 0.1849, 0.5673, 0.5142], ["Ta", 0.9475, 0.7323, 0.605], ["O", 0.68, 0.7334, 0.4433], ["O", 0.4624, 0.3005, 0.9539], ["O", 0.0206, 0.1524, 0.5349], ["O", 0.1437, 0.9983, 0.5864], ["O", 0.6556, 0.9168, 0.5746], ["O", 0.2482, 0.3434, 0.4827], ["O", 0.1265, 0.1407, 0.9783], ["O", 0.5877, 0.1664, 0.8849], ["O", 0.9828, 0.3302, 0.9555], ["Ge", 0.6884, 0.6158, 0.4738], ["O", 0.0713, 0.4413, 0.6634], ["O", 0.3959, 0.2219, 0.8339], ["O", 0.511, 0.5575, 0.7058], ["O", 0.2273, 0.8112, 0.5258], ["O", 0.2757, 0.4576, 0.963], ["Ta", 0.5617, 0.6797, 0.7381], ["O", 0.9276, 0.1684, 0.7135], ["Ge", 0.9959, 0.209, 0.7553], ["O", 0.6794, 0.9457, 0.8764], ["O", 0.6322, 0.1249, 0.437], ["O", 0.3114, 0.1575, 0.6219], ["Ge", 0.2301, 0.6707, 0.8802], ["O", 0.7467, 0.7491, 0.9121], ["O", 0.0991, 0.1014, 0.7616], ["O", 0.5795, 0.6362, 0.8645], ["O", 0.7252, 0.7009, 0.7519], ["O", 0.8976, 0.6084, 0.6383], ["Ge", 0.4294, 0.1205, 0.7991], ["O", 0.921, 0.8159, 0.7978], ["O", 0.1685, 0.2111, 0.8289], ["Ge", 0.6868, 0.8845, 0.9224], ["O", 0.491, 0.9406, 0.4597], ["O", 0.9318, 0.3697, 0.5208], ["Ta", 0.3454, 0.2025, 0.6729], ["O", 0.9337, 0.3793, 0.5973], ["O", 0.344, 0.5707, 0.882], ["Ge", 0.1661, 0.0779, 0.8057], ["Ta", 0.8742, 0.4066, 0.924], ["O", 0.0603, 0.0247, 0.4538], ["O", 0.965, 0.7671, 0.9588], ["O", 0.5316, 0.6573, 0.5858], ["Ge", 0.1832, 0.6822, 0.5468], ["O", 0.1366, 0.6424, 0.9182], ["O", 0.8024, 0.4863, 0.9653], ["O", 0.5078, 0.2343, 0.6827], ["O", 0.5463, 0.0382, 0.8156], ["Ge", 0.4073, 0.5729, 0.5809], ["O", 0.4325, 0.9862, 0.8861], ["O", 0.1525, 0.4371, 0.8216], ["Ta", 0.647, 0.3145, 0.8833], ["O", 0.4865, 0.8126, 0.5297], ["O", 0.6415, 0.6646, 0.9865], ["O", 0.4137, 0.7476, 0.7482], ["O", 0.919, 0.448, 0.8076], ["O", 0.055, 0.3517, 0.7505], ["Ge", 0.9963, 0.6978, 0.9158], ["O", 0.0836, 0.9887, 0.8362], ["O", 0.7573, 0.1305, 0.6536], ["Ge", 0.2545, 0.4352, 0.5219]]}, "structure_after_r2scan": {"lattice_angstrom": [[11.592, 0.0, 0.0], [0.0, 11.592, 0.0], [0.0, 0.0, 34.961]], "sites_fractional": [["Ge", 0.9842, 0.9707, 0.4132], ["Ge", 0.2762, 0.311, 0.4261], ["Ge", 0.0378, 0.5081, 0.4068], ["Ge", 0.2129, 0.7255, 0.4235], ["Ge", 0.5316, 0.0157, 0.4174], ["Ge", 0.7187, 0.2322, 0.4153], ["Ge", 0.5042, 0.4884, 0.4138], ["Ge", 0.77, 0.792, 0.4079], ["Ge", 0.1516, 0.382, 0.3694], ["Sn", 0.3605, 0.127, 0.3852], ["Ge", 0.1222, 0.8624, 0.374], ["Sn", 0.38, 0.6431, 0.3783], ["Ge", 0.622, 0.3692, 0.3717], ["Sn", 0.885, 0.1367, 0.3768], ["Ge", 0.6319, 0.8944, 0.3691], ["Sn", 0.8754, 0.6246, 0.3742], ["Ge", 0.0143, 0.2601, 0.3318], ["Ge", 0.2448, 0.9958, 0.3346], ["Ge", 0.002, 0.7506, 0.3298], ["Ge", 0.2646, 0.511, 0.3298], ["Ge", 0.4918, 0.2458, 0.3336], ["Ge", 0.7581, 0.011, 0.3298], ["Ge", 0.5095, 0.7604, 0.3316], ["Ge", 0.7458, 0.4933, 0.3315], ["Ge", 0.125, 0.125, 0.2915], ["Ge", 0.375, 0.375, 0.2915], ["Ge", 0.125, 0.625, 0.2915], ["Ge", 0.375, 0.875, 0.2915], ["Ge", 0.625, 0.125, 0.2915], ["Ge", 0.875, 0.375, 0.2915], ["Ge", 0.625, 0.625, 0.2915], ["Ge", 0.875, 0.875, 0.2915], ["Ge", 0.0041, 0.9959, 0.2514], ["Ge", 0.2459, 0.2541, 0.2514], ["Ge", 0.0041, 0.4959, 0.2514], ["Ge", 0.2459, 0.7541, 0.2514], ["Ge", 0.5041, 0.9959, 0.2514], ["Ge", 0.7459, 0.2541, 0.2514], ["Ge", 0.5041, 0.4959, 0.2514], ["Ge", 0.7459, 0.7541, 0.2514], ["Ge", 0.125, 0.375, 0.2086], ["Sn", 0.375, 0.125, 0.2086], ["Ge", 0.125, 0.875, 0.2086], ["Sn", 0.375, 0.625, 0.2086], ["Ge", 0.625, 0.375, 0.2086], ["Sn", 0.875, 0.125, 0.2086], ["Ge", 0.625, 0.875, 0.2086], ["Sn", 0.875, 0.625, 0.2086], ["Ge", 0.0041, 0.2541, 0.1658], ["Ge", 0.2459, 0.9959, 0.1658], ["Ge", 0.0041, 0.7541, 0.1658], ["Ge", 0.2459, 0.4959, 0.1658], ["Ge", 0.5041, 0.2541, 0.1658], ["Ge", 0.7459, 0.9959, 0.1658], ["Ge", 0.5041, 0.7541, 0.1658], ["Ge", 0.7459, 0.4959, 0.1658], ["Ge", 0.125, 0.125, 0.1257], ["Ge", 0.375, 0.375, 0.1257], ["Ge", 0.125, 0.625, 0.1257], ["Ge", 0.375, 0.875, 0.1257], ["Ge", 0.625, 0.125, 0.1257], ["Ge", 0.875, 0.375, 0.1257], ["Ge", 0.625, 0.625, 0.1257], ["Ge", 0.875, 0.875, 0.1257], ["Ge", 0.9983, 0.9982, 0.0836], ["Ge", 0.2447, 0.2545, 0.0857], ["Ge", 0.9983, 0.4953, 0.0866], ["Ge", 0.2448, 0.7618, 0.0843], ["Ge", 0.5014, 0.9982, 0.085], ["Ge", 0.7487, 0.2538, 0.0831], ["Ge", 0.5045, 0.4912, 0.0864], ["Ge", 0.7336, 0.7687, 0.0862], ["Ge", 0.1101, 0.3629, 0.0453], ["Sn", 0.3724, 0.1299, 0.0405], ["Ge", 0.1206, 0.8777, 0.0402], ["Sn", 0.3783, 0.6243, 0.0452], ["Ge", 0.6198, 0.3744, 0.0409], ["Sn", 0.8603, 0.1129, 0.0366], ["Ge", 0.5849, 0.8529, 0.0416], ["Sn", 0.8673, 0.6344, 0.048], ["Ge", 0.0176, 0.2292, 0.9982], ["Ge", 0.2182, 0.0242, 0.9989], ["Ge", 0.0236, 0.7195, 0.0041], ["Ge", 0.2186, 0.5033, 0.0098], ["Ge", 0.5211, 0.2337, 0.9948], ["Ge", 0.6927, 0.9985, 0.0017], ["Ge", 0.4824, 0.6402, 0.9807], ["Ge", 0.7186, 0.5311, 0.0061], ["O", 0.1118, 0.7933, 0.46], ["Ta", 0.0125, 0.2978, 0.5502], ["Ge", 0.7924, 0.1942, 0.6916], ["O", 0.3707, 0.0239, 0.6928], ["Ge", 0.5601, 0.1424, 0.7235], ["O", 0.9358, 0.8682, 0.6063], ["O", 0.7052, 0.2766, 0.8429], ["O", 0.356, 0.8137, 0.6621], ["O", 0.2814, 0.9621, 0.9562], ["O", 0.1592, 0.815, 0.7918], ["O", 0.3813, 0.7283, 0.9558], ["O", 0.1754, 0.5472, 0.768], ["O", 0.7114, 0.4505, 0.8926], ["O", 0.9462, 0.5857, 0.7673], ["Ta", 0.3682, 0.8637, 0.9255], ["O", 0.2807, 0.6313, 0.5822], ["O", 0.5287, 0.5585, 0.7899], ["O", 0.3512, 0.4159, 0.817], ["Ta", 0.983, 0.0067, 0.5761], ["O", 0.7618, 0.3002, 0.4591], ["O", 0.8273, 0.0557, 0.5806], ["O", 0.2758, 0.596, 0.6719], ["Ta", 0.6838, 0.0337, 0.6086], ["O", 0.294, 0.0119, 0.7937], ["O", 0.4197, 0.4648, 0.6201], ["O", 0.1852, 0.741, 0.7228], ["O", 0.8915, 0.1809, 0.8018], ["O", 0.0223, 0.1362, 0.6165], ["Ge", 0.8556, 0.2934, 0.8334], ["O", 0.0406, 0.6677, 0.5619], ["Ge", 0.8673, 0.402, 0.4677], ["O", 0.5725, 0.9927, 0.7222], ["O", 0.8864, 0.5583, 0.906], ["O", 0.5325, 0.8733, 0.9397], ["O", 0.7853, 0.7005, 0.5836], ["O", 0.4927, 0.3974, 0.8787], ["O", 0.6061, 0.113, 0.9816], ["Ta", 0.392, 0.8565, 0.4921], ["Ta", 0.1226, 0.9174, 0.4921], ["Ta", 0.9279, 0.4188, 0.644], ["O", 0.1786, 0.149, 0.6861], ["O", 0.5597, 0.7674, 0.7056], ["Ta", 0.1482, 0.0604, 0.6386], ["O", 0.0824, 0.7114, 0.638], ["Ta", 0.2541, 0.3064, 0.8437], ["Ta", 0.7207, 0.6082, 0.8794], ["O", 0.3168, 0.346, 0.686], ["Ta", 0.3813, 0.4835, 0.6717], ["O", 0.276, 0.9788, 0.492], ["O", 0.8707, 0.8823, 0.4323], ["O", 0.0045, 0.9186, 0.5297], ["O", 0.1222, 0.661, 0.8393], ["O", 0.57, 0.5221, 0.4592], ["Ge", 0.8308, 0.6644, 0.7848], ["O", 0.2696, 0.3204, 0.8957], ["Ta", 0.201, 0.7663, 0.6708], ["Ta", 0.0353, 0.8059, 0.8305], ["O", 0.9141, 0.3129, 0.8788], ["O", 0.9876, 0.3968, 0.4387], ["O", 0.412, 0.3776, 0.4305], ["O", 0.6856, 0.6647, 0.5164], ["O", 0.34, 0.6579, 0.8213], ["O", 0.3876, 0.4527, 0.5384], ["Ta", 0.442, 0.5396, 0.8354], ["Ta", 0.0406, 0.4551, 0.786], ["O", 0.9694, 0.7746, 0.8794], ["O", 0.7566, 0.9401, 0.9585], ["Ta", 0.6364, 0.7393, 0.5607], ["Ge", 0.5447, 0.0116, 0.8656], ["O", 0.4826, 0.5259, 0.9469], ["O", 0.2624, 0.7851, 0.892], ["O", 0.7824, 0.6271, 0.8311], ["O", 0.819, 0.3331, 0.6732], ["Ta", 0.2447, 0.6911, 0.7729], ["O", 0.1174, 0.6047, 0.992], ["O", 0.6938, 0.2084, 0.7297], ["O", 0.5965, 0.1397, 0.5903], ["O", 0.1617, 0.3566, 0.549], ["O", 0.1485, 0.5868, 0.4304], ["O", 0.7343, 0.2697, 0.9278], ["O", 0.3364, 0.7472, 0.4583], ["O", 0.5695, 0.9441, 0.6429], ["Ta", 0.3808, 0.4131, 0.9276], ["Ta", 0.4863, 0.9035, 0.684], ["O", 0.455, 0.1784, 0.7582], ["O", 0.141, 0.9195, 0.6675], ["O", 0.8172, 0.5435, 0.465], ["O", 0.1894, 0.5621, 0.5095], ["Ta", 0.9453, 0.7071, 0.6036], ["O", 0.6734, 0.7378, 0.4431], ["O", 0.4793, 0.2918, 0.9475], ["O", 0.0186, 0.1434, 0.5402], ["O", 0.1425, 0.9712, 0.5918], ["O", 0.6532, 0.8916, 0.5762], ["O", 0.2339, 0.3346, 0.476], ["O", 0.1225, 0.13, 0.9796], ["O", 0.5566, 0.1469, 0.8872], ["O", 0.9707, 0.3097, 0.9567], ["Ge", 0.6837, 0.6133, 0.4701], ["O", 0.0633, 0.408, 0.6641], ["O", 0.3774, 0.2, 0.8339], ["O", 0.5075, 0.5272, 0.7053], ["O", 0.2293, 0.8021, 0.5269], ["O", 0.2735, 0.4354, 0.9664], ["Ta", 0.5474, 0.6438, 0.7408], ["O", 0.9169, 0.1482, 0.7157], ["Ge", 0.9772, 0.1817, 0.7596], ["O", 0.6697, 0.9358, 0.8775], ["O", 0.6309, 0.121, 0.4346], ["O", 0.297, 0.1338, 0.6254], ["Ge", 0.2169, 0.6457, 0.8795], ["O", 0.7286, 0.7355, 0.9127], ["O", 0.0756, 0.0697, 0.7651], ["O", 0.5654, 0.6174, 0.866], ["O", 0.7106, 0.6669, 0.7552], ["O", 0.8973, 0.5772, 0.636], ["Ge", 0.4157, 0.1011, 0.7989], ["O", 0.9062, 0.7931, 0.7982], ["O", 0.1501, 0.1849, 0.8301], ["Ge", 0.6745, 0.8735, 0.9237], ["O", 0.4933, 0.9376, 0.4599], ["O", 0.9245, 0.3697, 0.5134], ["Ta", 0.3363, 0.1761, 0.6752], ["O", 0.9384, 0.3534, 0.5939], ["O", 0.3292, 0.5449, 0.885], ["Ge", 0.1535, 0.051, 0.8073], ["Ta", 0.8569, 0.3822, 0.9265], ["O", 0.0584, 0.0197, 0.4553], ["O", 0.9665, 0.7518, 0.9579], ["O", 0.5307, 0.6308, 0.5826], ["Ge", 0.1852, 0.6698, 0.5448], ["O", 0.1182, 0.6019, 0.9143], ["O", 0.792, 0.4632, 0.9682], ["O", 0.5017, 0.2074, 0.6826], ["O", 0.5351, 0.0234, 0.8158], ["Ge", 0.4055, 0.5469, 0.5778], ["O", 0.4159, 0.9523, 0.8814], ["O", 0.1242, 0.4098, 0.8292], ["Ta", 0.6209, 0.2938, 0.8888], ["O", 0.493, 0.7959, 0.5281], ["O", 0.6361, 0.6482, 0.9853], ["O", 0.3985, 0.7059, 0.7521], ["O", 0.8928, 0.4189, 0.8093], ["O", 0.0427, 0.3215, 0.7564], ["Ge", 0.9848, 0.6714, 0.9164], ["O", 0.0764, 0.9613, 0.8391], ["O", 0.7509, 0.0981, 0.6566], ["Ge", 0.2537, 0.4266, 0.5147]]}, "definitions": "The barrier for holes is the channel's valence edge less the insulator's, and that for electrons is the insulator's conduction edge less the channel's. By our own rule, the glass's valence edge passes over one filled level for every 20 anions, which in oxides usually puts it 0.2 to 0.7 eV under the highest, and with nitrogen can put it further. Its conduction edge passes over up to as many empty levels that are spread over fewer than ten atoms.", "notes_on_the_results": {"caveats": ["The channel has next to no gap in this calculation, and any that the real one has would lower the barrier for electrons."]}, "run_times": ["r²SCAN and HSE06 on the channel's crystal in our DFT code (8 atoms): 55 s on 16 vCPUs (Intel Xeon).", "melt, quench and vibrations of the glass with PET-MAD, 6 runs (99 atoms): 1,919 to 2,270 s each on 4 vCPUs (AMD EPYC).", "r²SCAN relaxation of the glass in our DFT code, 6 runs (99 atoms): 188 to 647 s each on 16 vCPUs (AMD EPYC, Intel Xeon).", "levels of the glass in our DFT code, once with HSE06 and twice with dielectric-dependent PBE0, 6 runs (99 atoms): 262 to 554 s each on 16 vCPUs (AMD EPYC, Intel Xeon).", "melt and quench of the insulator on the channel with PET-MAD, 10 runs (236 atoms): 943 to 2,029 s each on 16 vCPUs (AMD EPYC).", "r²SCAN relaxation of the stack in our DFT code, 10 runs (236 atoms): 318 to 1,312 s each on 16 vCPUs (AMD EPYC, Intel Xeon)."]}